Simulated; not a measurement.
{"material": "amorphous Zn₆₅In₂₅Sn₁₀ oxide", "nominal_atomic_percent": {"In": 11.24, "O": 55.06, "Sn": 4.49, "Zn": 29.21}, "how_its_cells_were_made": "The learned potential PET-MAD-S 1.6 cooled 6 melts of about 99 atoms (starting temperature 2700 to 3300 K) at 60 to 650 K/ps, with its pressure corrected to DFT's, to 45% of their starting temperature, and then to 300 K in a few ps. VASP, in r²SCAN+rVV10 without spin, then relaxed each glass's atoms and volume at 0 K. Springs kept the hot anions from pairing. So fast a quench leaves more disorder than a real glass has, and the composition may really crystallise or unmix.", "cell": "Number 3 of 6. One cell's values scatter about the glass's.", "atoms_in_the_cell": {"In": 12, "O": 55, "Sn": 4, "Zn": 29}, "structure": {"method": "A learned potential's quench, last relaxed in r²SCAN+rVV10 by our DFT code.", "cubic_cell_side_angstrom": 10.754, "positions_angstrom": {"In": [[3.47, 10.35, 3.88], [5.05, 5.42, 0.55], [10.49, 9.99, 9.22], [2.36, 7.95, 0.48], [8.7, 8.31, 2.03], [7.13, 1.09, 8.62], [3.53, 2.12, 1.72], [0.65, 2.75, 3.35], [1.42, 4.67, 0.14], [6.65, 9.31, 5.62], [4.45, 10.64, 10.14], [1.31, 8.01, 3.75]], "O": [[2.74, 0.84, 0.17], [10.04, 4.43, 10.56], [4.77, 3.35, 0.54], [5.61, 7.61, 5.05], [4.98, 1.53, 8.89], [6.74, 2.92, 4.79], [4.84, 5.03, 9.2], [0.99, 6.6, 9.93], [8.04, 10.5, 4.71], [8.8, 5.9, 8.41], [10.75, 6.98, 5.0], [3.51, 3.37, 7.04], [8.13, 8.15, 6.6], [2.59, 6.28, 4.18], [6.25, 0.37, 6.68], [4.17, 8.51, 10.36], [0.93, 9.38, 0.1], [10.46, 1.17, 10.2], [7.46, 3.34, 2.21], [7.14, 5.5, 0.03], [9.93, 4.29, 3.02], [1.06, 0.63, 7.93], [10.55, 1.14, 2.27], [3.38, 6.87, 7.31], [1.93, 3.65, 1.89], [0.11, 10.19, 5.51], [10.31, 2.93, 7.67], [9.08, 8.43, 9.87], [5.28, 0.77, 1.25], [6.47, 10.0, 9.56], [9.53, 6.57, 1.31], [2.6, 8.94, 2.39], [0.87, 5.31, 7.22], [6.54, 8.35, 1.67], [6.28, 7.41, 8.8], [7.41, 3.36, 8.27], [3.6, 9.82, 7.92], [2.27, 0.98, 2.98], [2.14, 3.39, 9.44], [8.33, 10.42, 2.04], [3.13, 0.76, 5.73], [8.89, 0.0, 7.96], [8.59, 4.88, 5.55], [2.99, 5.99, 0.94], [5.2, 5.57, 2.64], [5.51, 10.39, 3.98], [9.8, 1.86, 4.77], [8.01, 7.14, 3.76], [10.45, 9.07, 2.97], [7.92, 1.91, 10.44], [4.1, 3.19, 3.53], [2.62, 8.89, 5.21], [0.66, 8.63, 7.65], [6.14, 5.38, 6.81], [1.47, 3.5, 5.09]], "Sn": [[9.75, 0.04, 3.81], [9.71, 6.51, 10.09], [6.84, 5.37, 8.77], [1.92, 10.06, 6.73]], "Zn": [[6.46, 2.37, 0.8], [9.15, 0.96, 0.85], [8.57, 3.25, 4.03], [7.77, 8.84, 8.43], [4.45, 8.09, 8.38], [9.46, 2.83, 9.44], [8.71, 4.61, 1.37], [7.12, 3.68, 6.43], [3.2, 4.99, 2.87], [5.9, 3.84, 3.27], [1.26, 5.4, 5.33], [6.59, 1.09, 4.82], [1.51, 1.56, 9.63], [10.06, 1.19, 6.74], [3.78, 7.26, 5.43], [9.75, 4.72, 7.1], [1.32, 10.7, 1.47], [4.42, 0.8, 7.18], [6.12, 7.14, 3.18], [4.11, 3.18, 9.29], [1.52, 6.91, 8.01], [7.37, 6.51, 5.73], [6.22, 8.27, 10.57], [4.21, 5.12, 7.28], [9.47, 5.9, 3.98], [3.26, 2.72, 5.21], [10.0, 8.45, 6.17], [1.52, 3.44, 7.46], [6.39, 10.29, 2.19]]}}, "density": {"method": "The volume that VASP's r²SCAN+rVV10 gave after the learned potential's quench.", "known_error": "It was 4% from the measured density (root mean square) in 45 oxide glasses and dense films.", "g_per_cm3": 6.18}, "thermal_conductivity": {"method": "Calculated by the harmonic theory of Allen and Feldman, in r²SCAN+rVV10 without spin, by our plane-wave PAW DFT code. That relaxed the cell's atoms again at its volume, to 0.003 eV/Å, and found its force constants by perturbation theory, at 500 eV and Γ. They were interpolated to 4×4×4 wavevectors, with the long-ranged forces of the Born charges. A mode's diffusivity sums its couplings to the others by the heat flux, and we gave that sum's delta function a Gaussian's standard deviation of 0.95 meV, which is four spacings of the lower half of the modes. The modes have Bose–Einstein statistics, and the structure is frozen at every temperature. Anharmonicity, the long free paths of sound waves, any electrons' heat and a film's interfaces are left out.", "known_error": "It usually reads low, and it failed its check on films. For about 55 bulk oxide glasses at room temperature, it gave a median 0.8 of the measured value, and 0.65 to 1.1 for eight in ten. About a quarter of those were measured as diffusivities, which we multiplied by our own heat capacities. For 19 oxide and nitride films the median was 0.8 too, but that range was 0.5 to 1.6, and it predicted the changes between one laboratory's films no better than assuming none. In–Zn and In–Ga–Zn oxides read 0.45 to 0.75, and no oxide of Hf or Zr could be checked. Other temperatures are nearly unchecked, and the cold values can be much lower still, as Si₃N₄'s was at 100 K.", "at_300_k_w_per_m_k": 0.833, "along_x_y_and_z_at_300_k_w_per_m_k": [0.852, 0.817, 0.83], "by_temperature_w_per_m_k": {"100 K": 0.479, "150 K": 0.623, "200 K": 0.722, "250 K": 0.788, "300 K": 0.833, "400 K": 0.887, "500 K": 0.915, "600 K": 0.932}}, "dielectric_response": {"method": "Perturbation theory in r²SCAN+rVV10 by our DFT code, on a shifted 2×2×2 mesh, with the ions' part from the harmonic modes at Γ. One soft mode can dominate that part in a cell.", "known_error": "These weren't themselves checked against measurements. In 356 oxide cells both constants were a median 2% above those of a method in VASP, whose static constant erred by about 25% against measured oxides. That one was 1.6 to 1.8 times too high for five of nine films with much La or Zr, and only 0.4 to 0.6 of the four highest measured constants, those of Nb₂O₅, SrTa₂O₆, LaLuO₃ and a bismuth borate.", "electronic_dielectric_constant": 4.42, "static_dielectric_constant": 12.7, "mean_born_charges_e": {"In": 3.19, "O": -2.1, "Sn": 3.91, "Zn": 2.12}}, "notes_on_the_results": {"remarks": ["1 of the 6 melts showed Bragg peaks at first, and ended amorphous only when cooled again, faster."]}, "run_times": ["r²SCAN+rVV10 relaxation, perturbation theory with a field and Allen–Feldman sums in our DFT code (100 atoms): 633 s on 16 vCPUs (AMD EPYC)."]}